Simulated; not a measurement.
{"material": "Fe(110) on K-ended KMgF₃(001) (cubic perovskite structure)", "family": "metal films on oxides and halides", "design": {"metal": "Fe(110)", "substrate": "KMgF3(001):K"}, "interface": "Fe(110) on K-ended KMgF₃(001) (cubic perovskite structure)", "metal_structure": "bcc", "model": "A clean film on a clean face, at 0 K. It is strained to a common cell with at least six of its atoms to a layer, and never to a smaller one or a multiple of that, even where the two lattices match, so it usually meets the face at many different sites. The work of adhesion is the work to part them, or twice the metal's surface energy if that is less. The contact angle follows from it by the Young–Dupré equation.", "method": "r²SCAN+rVV10 with PAW at 450 eV, in the DFT code. The learned potential PET-MAD searched for the face's reconstruction and the film's placing, and DFT relaxed the lowest that it found, with the ceramic's lower half held and the film's outer layers rigid. There is no dipole correction. Each material's crystal and surface energy, and an insulator's band edges, were calculated once beforehand, and aren't among this design's timed runs.", "check_against_measurements": {"summary": "The work of adhesion was compared with published wetting, mostly read at second hand (Harding 1970, Ogino 1973, Li 1992, Gladkikh 2015, and others). Nearly all is of liquid drops, whose works were divided by 0.78, the median ratio of the liquids' measured tensions to the calculated surface energies. On 46 pairs, changes were 0.73 J/m² off, against 0.84 for predicting none, but changes of substrate alone were no better than predicting none, and Fe, Co and Ni on silica came out about 1 J/m² too low. So the least change is supported only for a change of metal. A single contact angle, fitted to all pairs, does better, at 0.60. Pairs that reacted in the laboratory were left out, though some are allowed here, such as Ti on MgO. The angle was not scored, and the height and the barrier are unchecked. Three pairs that were found later, on Y₂O₃ and BaTiO₃, were missed by 0.4 to 0.6 J/m², and leave those figures nearly as they are. Only 16 of the listed crystals were compared, so the rest are unchecked, as are films of Sb, Bi and compounds.", "properties": {"work of adhesion": {"bar": "missed, with an error in a change of 0.73 J/m² where at most 0.45 was allowed, and 73% of signs right where 80% were needed", "least_change_taken_as_resolved": "0.8 J/m²"}}, "failed": {"a work of adhesion's change between two substrates": "an error in a change of 0.68 J/m², against a bar of 0.45 and 0.60 for predicting no change"}}, "warnings": ["This face's ending names its highest atoms, or an ionic crystal's highest cation, which needn't make up its whole outer plane.", "PET-MAD has no spin and distorts iron films, so this placing is little better than random. A defect left in the film can lower the work by about 0.25 J/m².", "The pair was screened for reactions by a potential with no spin, which can miss this metal's."], "work_of_adhesion_J_per_m2": 0.37, "work_to_part_J_per_m2": 0.37, "work_to_part_before_sides_relax_J_per_m2": 0.6, "work_to_part_by_PET_MAD_J_per_m2": 0.2, "given_back_as_sides_relax_J_per_m2": {"film": 0.13, "ceramic": 0.1}, "contact_angle_degrees": 150, "metal_surface_energy_J_per_m2": 2.84, "ceramic_surface_energy_mean_of_both_faces_J_per_m2": 0.71, "first_layer_above_highest_ceramic_atom_angstrom": 2.63, "first_layer_to_nearest_ceramic_atom": {"Fe–K": {"least_angstrom": 3.12, "mean_angstrom": 3.45, "film_atoms": 8, "film_atoms_near_the_least": 4, "near_means_within_angstrom": 0.35}, "Fe–F": {"least_angstrom": 2.09, "mean_angstrom": 3.3, "film_atoms": 8, "film_atoms_near_the_least": 1, "near_means_within_angstrom": 0.35}, "Fe–Mg": {"least_angstrom": 4.35, "mean_angstrom": 5.16, "film_atoms": 8, "film_atoms_near_the_least": 1, "near_means_within_angstrom": 0.35}}, "in_the_top_angstrom_of_a_cell_of_the_bare_face": "1 F and 1 K", "area_angstrom2": 47.1, "film_principal_strains": [0.041, -0.0186], "angle_as_laid_between_film_shortest_in_plane_bond_and_face_shortest_repeat_degrees": 11.3, "k_mesh": [5, 3, 1], "electron_barrier_with_HSE06_edges_eV": 4.25, "ceramic_HSE06_gap_on_its_mesh_eV": 9.72, "barrier_range_over_the_middle_atoms_eV": 0.05, "barrier_definition": "The bulk's HSE06 conduction edge, lined up on the electrostatic potential at the slab's middle atoms, less the slab's r²SCAN+rVV10 Fermi level. The range is the span of those atoms' line-ups. That span is between single sites of a thin, relaxed slab, and isn't the mean's error. In 173 test designs the innermost atoms alone moved the mean by at most about 0.25 eV.", "bulk_HSE06_and_r2SCAN_edges_seconds_on_16_CPUs": 21, "crystals": ["KMgF₃ is indexed in Pm-3m, with a = 3.962 Å, as DFT relaxed it. It started from the Crystallography Open Database's entry 9006966, which PET-MAD relaxed first."], "structure_relaxed_by_PET_MAD": {"cell_angstrom": [[3.962, 3.962, 0.0], [-7.924, 3.962, 0.0], [0.0, 0.0, 29.396]], "elements": ["K", "K", "K", "F", "F", "F", "Mg", "Mg", "Mg", "F", "F", "F", "F", "F", "F", "K", "K", "K", "F", "F", "F", "Mg", "Mg", "Mg", "F", "F", "F", "F", "F", "F", "K", "K", "K", "F", "F", "F", "Mg", "Mg", "Mg", "F", "F", "F", "F", "F", "F", "Fe", "Fe", "Fe", "Fe", "Fe", "Fe", "Fe", "Fe", "Fe", "Fe", "Fe", "Fe", "Fe", "Fe", "Fe", "Fe", "Fe", "Fe", "Fe", "Fe", "Fe", "Fe", "Fe", "Fe", "Fe", "Fe", "Fe", "Fe", "Fe", "Fe", "Fe", "Fe"], "positions_angstrom": [[-3.914, 3.886, 15.354], [-7.931, 3.996, 15.394], [-0.0, 3.945, 15.325], [-2.027, 1.897, 15.477], [-1.848, 5.88, 15.522], [1.962, 2.106, 15.59], [-1.974, 1.961, 13.494], [-1.966, 5.932, 13.53], [-5.926, 5.944, 13.548], [-3.953, 1.968, 13.438], [-3.945, 5.924, 13.569], [0.016, 1.965, 13.51], [-1.972, 3.943, 13.484], [-5.933, 3.962, 13.57], [2.002, 3.946, 13.459], [-3.96, 3.96, 11.492], [0.01, -0.006, 11.494], [0.009, 3.951, 11.484], [-1.96, 1.976, 11.511], [-2.002, 5.955, 11.531], [1.999, 1.957, 11.536], [-1.981, 1.981, 9.528], [-1.981, 5.943, 9.528], [1.981, 1.981, 9.528], [-3.962, 1.981, 9.528], [-3.962, 5.943, 9.528], [0.0, 1.981, 9.528], [-1.981, 3.962, 9.528], [-5.943, 3.962, 9.528], [1.981, 3.962, 9.528], [-3.962, 3.962, 7.5], [0.0, 0.0, 7.5], [0.0, 3.962, 7.5], [-1.981, 1.981, 7.549], [-1.981, 5.943, 7.549], [-5.943, 5.943, 7.549], [-1.981, 1.981, 5.614], [-1.981, 5.943, 5.614], [-5.943, 5.943, 5.614], [-3.962, 1.981, 5.5], [-3.962, 5.943, 5.5], [0.0, 1.981, 5.5], [-1.981, 3.962, 5.5], [-5.943, 3.962, 5.5], [1.981, 3.962, 5.5], [-1.427, 8.086, 18.405], [1.065, 7.605, 18.382], [0.321, 9.891, 18.273], [3.977, 4.557, 18.456], [3.372, 6.94, 18.384], [-1.253, 5.498, 18.202], [5.833, 6.462, 18.125], [1.554, 5.224, 18.206], [-2.212, 6.596, 20.028], [0.259, 6.08, 19.994], [-0.045, 8.654, 20.1], [3.232, 3.057, 20.022], [2.744, 5.589, 20.108], [2.441, 8.192, 20.08], [5.4, 5.269, 20.078], [4.922, 7.694, 19.971], [-1.612, 8.123, 21.877], [0.865, 7.627, 21.877], [0.369, 10.104, 21.877], [3.836, 4.656, 21.877], [3.341, 7.132, 21.877], [-1.116, 5.646, 21.877], [5.817, 6.637, 21.877], [1.36, 5.151, 21.877], [-2.602, 7.132, 23.896], [-0.126, 6.637, 23.896], [-0.621, 9.113, 23.896], [2.846, 3.665, 23.896], [2.35, 6.142, 23.896], [1.855, 8.618, 23.896], [4.827, 5.646, 23.896], [4.331, 8.123, 23.896]]}, "structure_relaxed_by_DFT": {"cell_angstrom": [[3.962, 3.962, 0.0], [-7.924, 3.962, 0.0], [0.0, 0.0, 29.396]], "elements": ["K", "K", "K", "F", "F", "F", "Mg", "Mg", "Mg", "F", "F", "F", "F", "F", "F", "K", "K", "K", "F", "F", "F", "Mg", "Mg", "Mg", "F", "F", "F", "F", "F", "F", "K", "K", "K", "F", "F", "F", "Mg", "Mg", "Mg", "F", "F", "F", "F", "F", "F", "Fe", "Fe", "Fe", "Fe", "Fe", "Fe", "Fe", "Fe", "Fe", "Fe", "Fe", "Fe", "Fe", "Fe", "Fe", "Fe", "Fe", "Fe", "Fe", "Fe", "Fe", "Fe", "Fe", "Fe", "Fe", "Fe", "Fe", "Fe", "Fe", "Fe", "Fe", "Fe"], "positions_angstrom": [[-3.893, 3.919, 15.348], [-7.913, 4.021, 15.368], [-0.06, 4.054, 15.333], [-2.008, 2.01, 15.401], [-1.955, 5.943, 15.419], [1.982, 2.139, 15.76], [-1.975, 2.002, 13.474], [-1.985, 5.975, 13.488], [-5.936, 5.984, 13.509], [-3.963, 2.008, 13.391], [-3.981, 5.982, 13.526], [0.03, 2.012, 13.514], [-1.983, 3.987, 13.4], [-5.938, 4.022, 13.542], [1.994, 3.973, 13.481], [-3.963, 3.979, 11.484], [0.003, 0.016, 11.485], [0.003, 3.974, 11.483], [-1.945, 1.971, 11.499], [-2.017, 5.994, 11.508], [1.986, 1.986, 11.519], [-1.981, 1.981, 9.528], [-1.981, 5.943, 9.528], [1.981, 1.981, 9.528], [-3.962, 1.981, 9.528], [-3.962, 5.943, 9.528], [0.0, 1.981, 9.528], [-1.981, 3.962, 9.528], [-5.943, 3.962, 9.528], [1.981, 3.962, 9.528], [-3.962, 3.962, 7.5], [0.0, 0.0, 7.5], [0.0, 3.962, 7.5], [-1.981, 1.981, 7.549], [-1.981, 5.943, 7.549], [-5.943, 5.943, 7.549], [-1.981, 1.981, 5.614], [-1.981, 5.943, 5.614], [-5.943, 5.943, 5.614], [-3.962, 1.981, 5.5], [-3.962, 5.943, 5.5], [0.0, 1.981, 5.5], [-1.981, 3.962, 5.5], [-5.943, 3.962, 5.5], [1.981, 3.962, 5.5], [-1.447, 7.783, 18.48], [1.035, 7.27, 18.459], [0.516, 9.755, 18.454], [4.012, 4.298, 18.476], [3.532, 6.763, 18.488], [-0.946, 5.279, 18.432], [5.969, 6.225, 17.85], [1.538, 4.755, 18.458], [-2.454, 6.797, 20.434], [0.028, 6.296, 20.415], [-0.465, 8.769, 20.427], [2.977, 3.301, 20.35], [2.507, 5.794, 20.437], [2.006, 8.279, 20.417], [5.001, 5.328, 20.357], [4.478, 7.786, 20.43], [-1.469, 7.797, 22.437], [1.007, 7.301, 22.437], [0.512, 9.778, 22.437], [3.979, 4.33, 22.437], [3.484, 6.806, 22.437], [-0.974, 5.32, 22.437], [5.96, 6.311, 22.437], [1.503, 4.825, 22.437], [-2.46, 6.806, 24.455], [0.017, 6.311, 24.455], [-0.478, 8.787, 24.455], [2.988, 3.339, 24.455], [2.493, 5.816, 24.455], [1.998, 8.292, 24.455], [4.97, 5.32, 24.455], [4.474, 7.797, 24.455]]}, "notes_on_the_results": {"warnings": ["The ceramic's top, from which the height is taken, is at its highest F, and 0.28 Å above the bare face's. Of the atoms in its outer 1 Å, 1 of 3 F has risen by 0.29 Å. The rest have kept their heights within 0.1 Å."]}, "run_times": ["search of a film's placings with PET-MAD (77 atoms): 75 s on 16 vCPUs (Intel Xeon).", "r²SCAN+rVV10 relaxation of a slab, 6 runs (32 to 77 atoms): 41 to 1,548 s each on 16 vCPUs (AMD EPYC).", "r²SCAN+rVV10 levels of a slab (77 atoms): 119 s on 16 vCPUs (AMD EPYC)."]}